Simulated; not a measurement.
{"formula": "TiNiGe", "space_group": "Pnma", "property": "a calculation that gave no result", "of": {"calculation": "a search for hops in a learned potential", "settings": {"ion": "Ge", "by": "vacancy"}}, "method": {"name": "a search for hops in a learned potential, for the crystal as relaxed in r²SCAN", "program": "UPET 0.3.1, and the DFT code"}, "notes": ["The remaining notes are on the crystal's structure and ground state.", "A real form can lie above another if it is made at high pressure or temperature. DFT can also misrank two forms, as r²SCAN puts rutile above anatase, and hcp Co above bcc."], "structure": {"cell": {"a": 6.231, "b": 3.723, "c": 7.092}, "sites": [["Ti", "4c", 0.0246, 0.25, 0.1874], ["Ni", "4c", 0.1374, 0.25, 0.56], ["Ge", "4c", 0.2575, 0.25, 0.8796]], "relaxed_in": "r²SCAN", "starting_structure": "a calculated one from the Materials Project"}, "ground_state": {"method": "r²SCAN", "program": "dft", "energy_above_hull_meV_per_atom": 48, "magnetic_order": "none"}, "notes_on_the_results": {"notes": ["No barrier is given for Ge by vacancies, since the lowest path that was found between Ge's own sites needs a hop of 3.62 Å, while Ni's lie 2.35 Å from them, so that a cycle of jumps through those, which isn't tried, may be lower. So DFT had no sound path to calculate. The search ran in the learned potential PET-MAD, in a supercell of 48 atoms that repeats every 9.4 Å, with the crystal's lattice held. The vacancy and its saddles were then relaxed again in a cell of 288 atoms (16.2 Å), whose energies are given. Energies are counted from the vacancy's lowest form. The lowest hops are one of 3.62 Å along ⟨201⟩, with its saddle at 3.86 eV; one of 3.94 Å along ⟨221⟩, at 4.38 eV. Of 6 candidate hops, 2 were followed to a saddle. The search dropped 4 of the 6 beforehand, for lying over about 5 eV halfway or for sliding to another resting place. As the potential relaxes them, without DFT, the hops that it followed to a saddle cross the crystal along a at 3.86 eV, which fails a check and may be far off. That figure doesn't count as a value. Every barrier, place, length and energy here, but the perfect crystal's, comes from structures that the learned potential relaxed and DFT didn't. Within one search, any second potential only recalculates the energies, with no atom moved, and its figures aren't given here.", "The remaining notes are on the crystal's structure and ground state.", "The crystal lies 48 meV per atom above another structure of this formula, one built by analogy with a form of TiPtGe, in space group F-43m."]}, "run_times": {"this_calculation": ["The learned potential PET-MAD, relaxations and nudged elastic bands for a vacancy's hops, then single points of the smaller cell in PET-OMat (47 atoms, at least 2 paths, minima and saddles relaxed again with 287 atoms): 2.8 min on 16 vCPUs (Intel Xeon)."]}}